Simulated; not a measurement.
{"formula": "KCrP2Se7", "space_group": "C2", "property": "effective masses", "method": {"name": "r²SCAN+rVV10 without spin–orbit coupling or phonons, as the bare bands' conductivity masses, averaged over each edge's carriers at 300 K", "program": "The DFT code and BoltzTraP2 26.3.1", "known_error": "We have no test on magnets, whose masses depend strongly on the functional."}, "notes": ["A carrier's mass is the harmonic mean over directions.", "The distance to the next band is the least at one k-point, among the states within 0.1 eV of the edge.", "The moments are held in their order, which a real crystal may have lost at 300 K. Another order, even of nearly the same energy, can halve or double a heavy mass.", "The remaining notes are on the crystal's structure and ground state.", "Without a U, the gap in r²SCAN+rVV10 of a compound with moments on an open d shell can be several times too narrow.", "r²SCAN+rVV10 can choose the wrong magnetic order, or give one to a crystal that really has none."], "structure": {"cell": {"a": 9.055, "b": 10.125, "c": 6.545, "beta": 98.3}, "sites": [["K", "2a", 0, 0, 0], ["Cr", "2b", 0, 0.4137, 0.5], ["P", "4c", 0.2036, 0.7602, 0.578], ["Se", "2b", 0, 0.8964, 0.5], ["Se", "4c", 0.15, 0.5817, 0.7377], ["Se", "4c", 0.1554, 0.3909, 0.2107], ["Se", "4c", 0.1786, 0.2428, 0.6895]], "relaxed_in": "r²SCAN+rVV10", "starting_structure": "a calculated one from the Open Quantum Materials Database"}, "values": {"electron_mass_mₑ": 1.9, "electron_masses_by_direction_mₑ": {"at 4° from the normal to the bc plane": 1.3, "along b": 1.6, "at 4° from c": 4.1}, "electron_density_of_states_mass_mₑ": 3.1, "effective_density_of_conduction_states_at_300_K_per_cm3": 1.3e+20, "distance_to_the_next_conduction_band_of_its_spin_eV": 0.01, "hole_mass_mₑ": 2.0, "hole_masses_by_direction_mₑ": {"along [101]": 0.73, "at 19° from [10−1]": 9.7, "along b": 24}, "hole_density_of_states_mass_mₑ": 3.6, "effective_density_of_valence_states_at_300_K_per_cm3": 1.7e+20, "distance_to_the_next_valence_band_of_its_spin_eV": 0.05}, "ground_state": {"method": "r²SCAN+rVV10", "program": "dft", "energy_above_hull_meV_per_atom": 5, "magnetic_order": "antiferromagnetic"}, "notes_on_the_results": {"notes": ["The magnetic cell is twice as large as the crystal's primitive cell. That folds the bands, so the next band can be the same one, brought from another wavevector."]}, "run_times": {"this_property": ["r²SCAN+rVV10 single point with band energies, 6 runs (22 atoms, 72 k-points, spin-polarised): from 79 s (bands at 33 k-points) to 4.6 min (bands at 258 k-points) on 16 vCPUs, summing to 15 min.", "BoltzTraP2, band interpolation and Boltzmann transport (22 atoms, 20 bands, 616 irreducible k-points): 19 s on 4 vCPUs (Intel Xeon).", "Together these used 4.1 vCPU-hours."]}}